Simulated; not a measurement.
{"material": "AlN with Sr on 4.17% of the cation sites and Ge on 4.17% of the cation sites, stress-free", "series": ["AlN with 2 X on cation sites and 2 Ge on cation sites, in a cell of 48 formula units, stress-free: the element X changes", "AlN with 2 Sr on cation sites and 2 X on cation sites, in a cell of 48 formula units, stress-free: the element X changes", "AlN with n Sr on cation sites and n Ge on cation sites, in a cell of 48 formula units, stress-free: the number n changes"], "method": "Plane-wave PAW DFT in our DFT code, with static nuclei, in a neutral periodic cell of 48 formula units, Al44Sr2Ge2N48. Structures were searched with the learned potential PET-MAD, which also proposed the steps, and relaxed on r²SCAN+rVV10's forces at the k-point (¼, ¼, ¼). Values in r²SCAN, PBEsol and LDA are each relaxed again in that functional, on its own lattice, and HSE06's are single points on the r²SCAN+rVV10 structures. Energies, gaps and charges are taken on four k-points that include Γ, after a search for lower electronic states, which also tries spin in the main method, and in the others if the gap is narrow. A gap is between the last filled and the first empty level there, a defect's included. The smooth cutoff is centred at 570 eV, or 510 eV in HSE06. The cell's size and c/a are free, and it keeps its hexagonal or cubic shape. The cations are in one fixed quasi-random arrangement. Coordinations are Hoppe's effective ones, with their weighted bond lengths. The layered structure is the wurtzite's own cell, relaxed with each column's mean buckling held at zero, so it needn't be a minimum. Rock salt and zinc blende have a quasi-random arrangement of their own. Two cells' levels are lined up by the mean electrostatic potential at their N atoms. There is no vibrational, surface or interface energy.", "known_errors": ["The checks against measurements give mean differences, for r²SCAN+rVV10 unless another method is named. Our marks were set beforehand. A value's is in brackets, and changes between compositions or stresses have to be within 50% of their size, with 80% going the right way.", "The lattice constant a, against AlScN and GaScN films: 0.8% off on 13 values (mark 1%); the changes are 31% off; 9 of 9 go the right way. This met our marks.", "The ratio c/a, against AlScN, AlBN, GaScN and ZnMgO films: 0.9% off on 20 values (mark 1.5%); the changes are 33% off; 12 of 12 go the right way. This met our marks.", "The HSE06 gap, against AlScN, AlBN, AlYN and ZnMgO films: 12% off on 13 values (mark 10%); the changes are 39% off; 7 of 8 go the right way. This missed our marks.", "The dopant's share past which rock salt is lower than wurtzite, against where it first appears in films: 33% off on 4 values (mark 25%). This missed our marks. It's 49% against 35 to 40% in AlScN, 37% against 58% in ZnMgO, and 19% against 30% in AlCrN.", "Other dopants weren't checked, nor the effects of vacancies or strain.", "VASP's r²SCAN+rVV10 differs by 1% on 7 energies (of 339 meV per formula unit on average).", "In undoped crystals, on 33 energies (of 350 meV per formula unit on average), the differences from the RPA are 3% for r²SCAN+rVV10, 5% for r²SCAN, 9% for PBEsol, 6% for LDA and 4% for HSE06.", "A doped cell's stress-free phases are searched twice, the second time harder. So a lower form may remain.", "Another quasi-random arrangement of the dopants changed 36 energies between phases by 5% on average, and 27 meV per formula unit at most."], "energy_over_the_wurtzite_phase_meV_per_formula_unit": {"layered hexagonal (held flat)": {"r²SCAN+rVV10": 281.4, "r²SCAN": 291.0, "PBEsol": 239.2, "LDA": 239.2, "HSE06": 278.2, "methods_agree_on_the_sign": "yes"}, "rock salt": {"r²SCAN+rVV10": 420.8, "r²SCAN": 462.3, "PBEsol": 318.7, "LDA": 310.2, "HSE06": 414.6, "methods_agree_on_the_sign": "yes"}, "zinc blende": {"r²SCAN+rVV10": 64.7, "r²SCAN": 64.9, "PBEsol": 60.0, "LDA": 61.0, "HSE06": 68.6, "methods_agree_on_the_sign": "yes"}}, "lowest_of_these": {"r²SCAN+rVV10": "wurtzite", "r²SCAN": "wurtzite", "PBEsol": "wurtzite", "LDA": "wurtzite", "HSE06": "wurtzite"}, "changes": {"from": "AlN, stress-free", "the layered hexagonal (held flat) phase's energy over the wurtzite phase's, in meV per formula unit": {"r²SCAN+rVV10": 64.0, "r²SCAN": 63.6, "PBEsol": 54.5, "LDA": 58.0, "HSE06": 62.3, "methods_agree_on_the_sign": "yes"}, "the rock salt phase's energy over the wurtzite phase's, in meV per formula unit": {"r²SCAN+rVV10": 119.9, "r²SCAN": 120.1, "PBEsol": 110.0, "LDA": 116.2, "HSE06": 124.2, "methods_agree_on_the_sign": "yes"}, "the zinc blende phase's energy over the wurtzite phase's, in meV per formula unit": {"r²SCAN+rVV10": 16.8, "r²SCAN": 16.6, "PBEsol": 15.5, "LDA": 15.9, "HSE06": 16.3, "methods_agree_on_the_sign": "yes"}, "the wurtzite phase's gap, in eV": {"r²SCAN+rVV10": -1.25, "r²SCAN": -1.25, "PBEsol": -1.12, "LDA": -1.2, "HSE06": -1.15, "methods_agree_on_the_sign": "yes"}, "the wurtzite phase's last filled and first empty levels, in eV": {"HSE06": [0.7, -0.45]}}, "phases": {"wurtzite": {"search": "PET-MAD relaxed 51 starts, of which 51 kept this phase, and r²SCAN+rVV10 refined 2.", "r²SCAN+rVV10": {"a_A": 3.138, "c_A": 5.029, "c_over_a": 1.603, "mean_u": 0.3819, "least_and_most_buckling_of_a_column_A": [0.31, 0.68], "volume_per_cation_site_A3": 21.45, "by_element": {"Al": {"coordination": 4.0, "bond_A": 1.896, "bader_charge_e": 2.5}, "Sr": {"coordination": 4.0, "bond_A": 2.336, "bader_charge_e": 1.4}, "Ge": {"coordination": 4.0, "bond_A": 1.877, "bader_charge_e": 2.07}, "N": {"coordination": 3.8, "bond_A": 1.895, "bader_charge_e": -2.43}}}, "r²SCAN": {"a_A": 3.142, "c_A": 5.036}, "PBEsol": {"a_A": 3.147, "c_A": 5.038}, "LDA": {"a_A": 3.122, "c_A": 4.998}, "gap_eV": {"r²SCAN+rVV10": 3.64, "r²SCAN": 3.65, "PBEsol": 2.99, "LDA": 3.22, "HSE06": 4.48}}, "layered hexagonal (held flat)": {"r²SCAN+rVV10": {"a_A": 3.327, "c_A": 4.224, "c_over_a": 1.27, "mean_u": 0.5, "least_and_most_buckling_of_a_column_A": [0.0, 0.0], "volume_per_cation_site_A3": 20.24, "by_element": {"Al": {"coordination": 4.5, "bond_A": 1.95, "bader_charge_e": 2.52}, "Sr": {"coordination": 5.0, "bond_A": 2.29, "bader_charge_e": 1.35}, "Ge": {"coordination": 4.6, "bond_A": 1.95, "bader_charge_e": 2.1}, "N": {"coordination": 4.4, "bond_A": 1.951, "bader_charge_e": -2.45}}}, "r²SCAN": {"a_A": 3.33, "c_A": 4.232}, "PBEsol": {"a_A": 3.339, "c_A": 4.226}, "LDA": {"a_A": 3.313, "c_A": 4.186}, "gap_eV": {"r²SCAN+rVV10": 2.9, "r²SCAN": 2.9, "PBEsol": 2.35, "LDA": 2.48, "HSE06": 3.7}, "last_filled_and_first_empty_levels'_shifts_from_the_wurtzite_phase_eV": {"HSE06": [0.6, -0.18]}}, "rock salt": {"search": "PET-MAD relaxed 51 starts, of which 51 kept this phase, and r²SCAN+rVV10 refined 2.", "r²SCAN+rVV10": {"a_A": 4.105, "volume_per_cation_site_A3": 17.29, "by_element": {"Al": {"coordination": 5.8, "bond_A": 2.032, "bader_charge_e": 2.54}, "Ge": {"coordination": 6.0, "bond_A": 2.03, "bader_charge_e": 2.15}, "Sr": {"coordination": 6.0, "bond_A": 2.295, "bader_charge_e": 1.35}, "N": {"coordination": 5.7, "bond_A": 2.035, "bader_charge_e": -2.47}}}, "r²SCAN": {"a_A": 4.11}, "PBEsol": {"a_A": 4.114}, "LDA": {"a_A": 4.08}, "gap_eV": {"r²SCAN+rVV10": 3.19, "r²SCAN": 3.19, "PBEsol": 2.55, "LDA": 2.59, "HSE06": 4.05}, "last_filled_and_first_empty_levels'_shifts_from_the_wurtzite_phase_eV": {"HSE06": [0.38, -0.05]}}, "zinc blende": {"search": "PET-MAD relaxed 51 starts, of which 51 kept this phase, and r²SCAN+rVV10 refined 2.", "r²SCAN+rVV10": {"a_A": 4.415, "volume_per_cation_site_A3": 21.51, "by_element": {"Al": {"coordination": 4.0, "bond_A": 1.896, "bader_charge_e": 2.49}, "Ge": {"coordination": 4.0, "bond_A": 1.884, "bader_charge_e": 2.03}, "Sr": {"coordination": 4.0, "bond_A": 2.312, "bader_charge_e": 1.38}, "N": {"coordination": 3.8, "bond_A": 1.896, "bader_charge_e": -2.42}}}, "r²SCAN": {"a_A": 4.42}, "PBEsol": {"a_A": 4.425}, "LDA": {"a_A": 4.39}, "gap_eV": {"r²SCAN+rVV10": 2.33, "r²SCAN": 2.37, "PBEsol": 1.78, "LDA": 1.79, "HSE06": 3.02}, "last_filled_and_first_empty_levels'_shifts_from_the_wurtzite_phase_eV": {"HSE06": [0.69, -0.77]}}}, "r²SCAN+rVV10_structure_of_the_wurtzite_phase": {"cell_A": [[9.414, 0.0, 0.0], [0.0, 10.871, 0.0], [0.0, 0.0, 10.059]], "fractional_positions": {"Al": "0.9971 0.0019 0.0020; 0.1647 0.2523 0.9988; 0.9995 0.1675 0.2490; 0.1633 0.4160 0.2486; 0.9983 0.9985 0.4975; 0.1656 0.2560 0.4979; 0.9995 0.1676 0.7482; 0.1614 0.4180 0.7488; 0.9994 0.4999 0.9983; 0.1645 0.7475 0.0011; 0.0016 0.6647 0.2515; 0.1628 0.9156 0.2450; 0.9944 0.5005 0.5035; 0.1579 0.7498 0.4997; 0.9996 0.6660 0.7492; 0.1591 0.9149 0.7633; 0.3328 0.9983 0.9878; 0.5028 0.2487 0.0115; 0.3304 0.1702 0.2432; 0.4986 0.4165 0.2386; 0.4988 0.2489 0.4906; 0.3323 0.1610 0.7605; 0.3311 0.5016 0.0098; 0.5020 0.7458 0.9974; 0.3305 0.6678 0.2498; 0.5041 0.9174 0.2442; 0.5063 0.7491 0.5001; 0.3275 0.6733 0.7477; 0.5038 0.9128 0.7621; 0.6695 0.0004 0.0003; 0.8321 0.2494 0.9970; 0.6697 0.1647 0.2506; 0.8381 0.4142 0.2505; 0.6707 0.9960 0.4983; 0.8329 0.2474 0.4999; 0.6641 0.1570 0.7444; 0.8366 0.4180 0.7486; 0.6712 0.5018 0.0070; 0.8343 0.7513 0.9962; 0.8340 0.9202 0.2521; 0.6758 0.5009 0.4977; 0.8371 0.7533 0.5013; 0.6741 0.6698 0.7480; 0.8368 0.9177 0.7496", "Sr": "0.3362 0.0059 0.5109; 0.5003 0.4105 0.7536", "Ge": "0.3280 0.5040 0.4960; 0.6690 0.6693 0.2525", "N": "0.9967 0.0026 0.1891; 0.1613 0.2528 0.1856; 0.0011 0.1676 0.4403; 0.1609 0.4235 0.4384; 0.0017 0.0022 0.6899; 0.1687 0.2502 0.6906; 0.9996 0.1675 0.9381; 0.1684 0.4192 0.9391; 0.9991 0.5005 0.1883; 0.1658 0.7466 0.1887; 0.9955 0.6621 0.4407; 0.1393 0.9019 0.4268; 0.9997 0.4993 0.6916; 0.1617 0.7549 0.6906; 0.9987 0.6656 0.9398; 0.1580 0.9129 0.9516; 0.3333 0.9990 0.1897; 0.5051 0.2468 0.1969; 0.3281 0.2022 0.4209; 0.5012 0.4243 0.4430; 0.3304 0.9918 0.7474; 0.4941 0.2100 0.6708; 0.3348 0.1733 0.9491; 0.5017 0.4190 0.9885; 0.3277 0.5024 0.1988; 0.5024 0.7443 0.1879; 0.3334 0.6697 0.4392; 0.5295 0.9000 0.4251; 0.3029 0.5170 0.6758; 0.5011 0.7485 0.6906; 0.3330 0.6656 0.9392; 0.5072 0.9116 0.9505; 0.6707 0.0009 0.1874; 0.8328 0.2507 0.1877; 0.6691 0.1642 0.4382; 0.8359 0.4122 0.4377; 0.6685 0.9914 0.6903; 0.8300 0.2496 0.6903; 0.6646 0.1668 0.9371; 0.8323 0.4165 0.9403; 0.6735 0.5051 0.1982; 0.8329 0.7507 0.1901; 0.6721 0.6656 0.4378; 0.8348 0.9169 0.4401; 0.6970 0.5160 0.6776; 0.8381 0.7544 0.6902; 0.6693 0.6652 0.9399; 0.8342 0.9170 0.9396"}}, "run_times": ["one phase's search with PET-MAD, and its r²SCAN+rVV10 relaxations in our DFT code, 6 runs (96 atoms): 114 to 194 s each on 8 vCPUs (AMD EPYC, AMD EPYC 9755, Intel Xeon).", "one route's r²SCAN+rVV10 relaxations and elastic bands in our DFT code, with starts and steps from PET-MAD (96 atoms): 709 s on 8 vCPUs (AMD EPYC 9755).", "r²SCAN+rVV10 single points in our DFT code, with a search for lower electronic states and Bader charges (96 atoms): 370 s on 8 vCPUs (AMD EPYC 9755).", "the phases, bands and saddle relaxed again in r²SCAN, in our DFT code, with steps from PET-MAD (96 atoms): 270 s on 8 vCPUs (AMD EPYC 9755).", "r²SCAN single points in our DFT code, with a search for lower electronic states (96 atoms): 118 s on 8 vCPUs (AMD EPYC 9755).", "the phases, bands and saddle relaxed again in PBEsol, in our DFT code, with steps from PET-MAD (96 atoms): 310 s on 8 vCPUs (AMD EPYC 9755).", "PBEsol single points in our DFT code, with a search for lower electronic states (96 atoms): 56 s on 8 vCPUs (AMD EPYC 9755).", "the phases, bands and saddle relaxed again in LDA, in our DFT code, with steps from PET-MAD (96 atoms): 293 s on 8 vCPUs (AMD EPYC 9755).", "LDA single points in our DFT code, with a search for lower electronic states (96 atoms): 53 s on 8 vCPUs (AMD EPYC 9755).", "HSE06 single points in our DFT code, with a search for lower electronic states (96 atoms): 34 s on one H100."]}